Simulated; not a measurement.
{"formula": "CeIr2Ge2", "space_group": "P4/nmm", "property": "surface energy and work function", "of": {"face": "(1 1 2)", "termination": "IrGe, with Ce2Ir2Ge2 at 0.62 Å beneath it as cut"}, "method": {"name": "r²SCAN on a slab", "program": "dft", "known_error": "In our r²SCAN tests on four faces of Fe and Ni, work functions were 0.25 to 1.0 eV too low, and Fe's mean surface energy matched measurement; other magnets' are untested."}, "notes": ["The slab was started in the crystal's magnetic order, and no other was tried at the face.", "Its f electrons can settle in other orbitals than the crystal's, which isn't checked directly. In our tests that moved a metal's surface energy by about 0.1 J/m², and made an oxide's far too high.", "The surface stress is rough: in our test on one face of a metal, it went from 0.8 to 1.9 N/m with the mesh and the thickness.", "The moments are sizes, for each element's outermost atoms, however deep those lie. Each is within a sphere whose radius is about 0.4 of its atom's shortest bond, so a change in that bond at the face changes the value by that alone.", "The cut breaks 11.3 Ce–Ge (3.25 to 3.26 Å), 11.3 Ce–Ir (3.23 to 3.34 Å), 11.3 Ir–Ge (2.49 to 2.50 Å) and 2.8 Ir–Ir (3.01 Å) bonds per nm², for the two new faces together.", "The slab is bare and stoichiometric. A learned potential (PET-OMat) chose its cut and starting positions, from which r²SCAN relaxed it. A reconstruction may have been missed, and no other thickness was tried.", "The values leave out spin–orbit coupling.", "The remaining notes are on the crystal's structure and ground state.", "r²SCAN leaves the 4f electron of trivalent Ce at the Fermi level, which can make an insulator a metal. A partly filled 4f shell has several states in r²SCAN, and a calculation can end in one that is up to 0.1 eV per atom above the lowest.", "r²SCAN can give a metal moments that are too large, or that the real one lacks, and can choose the wrong order."], "caution": "Some of these results are doubtful; see the notes after them.", "structure": {"origin_choice": 2, "cell": {"a": 4.255, "c": 10.076}, "sites": [["Ce", "2c", 0.25, 0.25, 0.2556], ["Ir", "2a", 0.75, 0.25, 0], ["Ir", "2c", 0.25, 0.25, 0.6278], ["Ge", "2b", 0.75, 0.25, 0.5], ["Ge", "2c", 0.25, 0.25, 0.8693]], "relaxed_in": "r²SCAN", "starting_structure": "a measured one from the Crystallography Open Database", "slab": {"atoms": 50, "thickness_A": 12.9, "surface_cell": {"a": 6.02, "b": 11.74, "gamma": 90.0}}}, "values": {"surface_energy_J_per_m2": 1.36, "work_function_eV": 3.99, "tensile_surface_stress_averaged_over_directions_N_per_m": 2.7, "outer_atoms_move_out_from_slab_middle_A": {"Ge": -0.08, "Ir": -0.59}, "moment_within_spheres_of_topmost_atoms_μB": {"Ce": 0.95}, "their_moment_within_spheres_in_the_crystal_μB": {"Ce": 0.8}}, "ground_state": {"method": "r²SCAN", "program": "dft", "energy_above_hull_meV_per_atom": 0, "magnetic_order": "ferromagnetic", "kind_of_order_is_decided_in_this_method": false}, "notes_on_the_results": {"notes": ["Those differ slightly, which adds to the error of any difference between the runs, and can by itself fail a check.", "The remaining notes are on the crystal's structure and ground state.", "Learned potentials relaxed some other structures of this formula and put them higher, and DFT didn't calculate them, so one may still be lower.", "The magnetic order is undecided, since the lowest states are too close to rank with confidence."]}, "run_times": {"this_property": ["The learned potential PET-OMat, first guess at the structure, which DFT may not use (10 atoms): 7 s on 4 vCPUs (AMD EPYC).", "The learned potential PET-OMat, screening and relaxations of candidate slabs, 3 runs (at most 96 atoms): from 24 s (1 face) to 3.8 min (13 faces) on 16 vCPUs (AMD EPYC), summing to 4.8 min.", "r²SCAN relaxation in a fixed cell, with its SCF unconverged (50 atoms, 24 k-points, spin-polarised, cell with vacuum, 3 steps): 48 min on 16 vCPUs (AMD EPYC 9R45).", "r²SCAN relaxation in a fixed cell (50 atoms, 24 k-points, spin-polarised, cell with vacuum, 11 steps): 7.0 h on 32 vCPUs (Intel Xeon).", "r²SCAN relaxation in a fixed cell, 3 runs (spin-polarised, cell with vacuum): from 11 min (20 atoms, 81 k-points, 4 steps) to 81 min (40 atoms, 45 k-points, 5 steps) on 16 vCPUs, summing to 1.8 h.", "r²SCAN single point, with its SCF unconverged, 2 runs (spin-polarised, cell with vacuum): 62 min (50 atoms, 45 k-points) and 2.0 h (40 atoms, 91 k-points) on 16 vCPUs (Intel Xeon).", "r²SCAN single point, 2 runs (spin-polarised, cell with vacuum): 2.8 h (50 atoms, 45 k-points) and 3.2 h (40 atoms, 91 k-points) on 32 vCPUs (Intel Xeon).", "r²SCAN single point (20 atoms, 169 k-points, spin-polarised, cell with vacuum): 48 min on 16 vCPUs (Intel Xeon).", "r²SCAN single point (30 atoms, 78 k-points, spin-polarised, cell with vacuum): 6.0 min on one H100 GPU.", "r²SCAN single point, 3 runs (spin-polarised): from 37 s (10 atoms, 1,183 k-points) to 2.9 min (10 atoms, 1,170 k-points) on 16 vCPUs (Intel Xeon), summing to 5.4 min.", "r²SCAN single point (10 atoms, 1,248 k-points, spin-polarised): 4.9 min on 4 vCPUs (AMD EPYC 7R13).", "Together these used 521 vCPU-hours and 6.0 min of an H100.", "These runs were for 4 cuts of its faces together."]}}